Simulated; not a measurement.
{"formula": "CsRbNiI4", "space_group": "P2_1/m", "property": "electric field gradients and quadrupole couplings", "method": {"name": "r²SCAN+U+rVV10 (U = 2.4 eV on Ni)", "program": "our DFT code", "known_error": "In our tests on 74 crystals, none a known magnet or with a U, 83 quadrupole couplings lay typically 10% from the measured ones, but small ones can be far off, and in four salts with nearly degenerate d orbitals Fe's Mössbauer splittings were mostly 1.6 to 3 times too large."}, "notes": ["The gradients are for atoms at rest. Vzz is the tensor's principal value of largest size. A coupling is the size of eQVzz/h, for the isotope's tabulated quadrupole moment Q (Stone, IAEA, INDC(NDS)-0833, 2021). A site's number counts its element's sites in the structure's order.", "Spin–orbit coupling is left out, which can move the gradients at and beside I. In our tests it moved some heavy elements' by next to nothing, and Bi's in Bi₂Se₃ by over half.", "The gradient at Ni is less sure than the known error says. In our repeats of gradients over 0.3 × 10²¹ V/m² that passed our other checks, our DFT code's and VASP's sizes differed by over a quarter at 17 of 48 sites of Ni and 12 of 44 of Ir, against 4% of all others.", "The gradients are those of the magnetic state, whose order, uneven filling of the orbitals or slight distortion can give a site a gradient or an asymmetry that the structure's symmetry forbids. Where it makes a site's atoms differ, the largest is given. An NQR line leaves out the hyperfine field of that order, which would split it.", "The remaining notes are on the crystal's structure and ground state.", "In our tests on five chlorides and bromides, the gap in r²SCAN with a U was up to 1.5 eV too narrow.", "With spin–orbit coupling a gap in r²SCAN+U+rVV10 is usually too narrow, so it needn't be nearer the real one than the gap without.", "r²SCAN+U+rVV10 can choose the wrong magnetic order, or give one to a crystal that really has none."], "caution": "Some of these results are doubtful; see the notes after them.", "values": {"sites": {"Cs": {"Vzz_1e21_V_per_m2": 3.05, "asymmetry": 0.31, "isotope": "133Cs", "quadrupole_coupling_size_MHz": 0.253, "highest_NQR_line_MHz": 0.054}, "Rb": {"Vzz_1e21_V_per_m2": -1.92, "asymmetry": 0.93, "isotope": "87Rb", "quadrupole_coupling_size_MHz": 6.21, "highest_NQR_line_MHz": 3.52}, "Ni": {"Vzz_1e21_V_per_m2": 3.77, "asymmetry": 0.32, "isotope": "61Ni", "quadrupole_coupling_size_MHz": 14.8, "highest_NQR_line_MHz": 7.51}, "I1": {"Vzz_1e21_V_per_m2": 25.4, "asymmetry": 0.13, "Vzz_axis": "towards a neighbouring Ni", "isotope": "127I", "quadrupole_coupling_size_MHz": 422, "highest_NQR_line_MHz": 126}, "I2": {"Vzz_1e21_V_per_m2": 24.5, "asymmetry": 0.03, "Vzz_axis": "towards a neighbouring Ni", "isotope": "127I", "quadrupole_coupling_size_MHz": 408, "highest_NQR_line_MHz": 122}, "I3": {"Vzz_1e21_V_per_m2": 32.2, "asymmetry": 0.04, "Vzz_axis": "towards a neighbouring Ni", "isotope": "127I", "quadrupole_coupling_size_MHz": 536, "highest_NQR_line_MHz": 161}}}, "structure": {"cell": {"a": 7.264, "b": 7.996, "c": 10.653, "beta": 106.1}, "sites": [["Cs", "2e", 0.2088, 0.25, 0.4159], ["Rb", "2e", 0.6574, 0.25, 0.9593], ["Ni", "2e", 0.0961, 0.25, 0.7954], ["I", "2e", 0.184, 0.25, 0.0494], ["I", "2e", 0.7565, 0.25, 0.6358], ["I", "4f", 0.2734, -0.005, 0.7355]], "relaxed_in": "r²SCAN+U+rVV10 (U = 2.4 eV on Ni)", "starting_structure": "a calculated one from the Alexandria database"}, "ground_state": {"method": "r²SCAN+U+rVV10", "program": "our DFT code", "energy_above_hull_meV_per_atom": 18, "magnetic_order": "antiferromagnetic"}, "notes_on_the_results": {"notes": ["By Löwdin's projections, I1's p orbital along the axis of Vzz holds 1.73 electrons, and the two across it 1.92 each on average; I2's p orbital along the axis of Vzz holds 1.73 electrons, and the two across it 1.87 each on average; I3's p orbital along the axis of Vzz holds 1.70 electrons, and the two across it 1.89 each on average. These counts move charge from anions to cations, so they compare only between sites with like neighbours, and to about 0.03 electron. In our tests an imbalance of under 0.2 electron followed the gradient poorly.", "Where the asymmetry is near 1, Vzz's sign and axis say little.", "The remaining notes are on the crystal's structure and ground state.", "The electrons with a U may settle in several states, and this is the lowest that a search found in this cell.", "The ground state's band edges weren't searched for again with spin–orbit coupling, so its gap with that may be too wide."]}, "run_times": {"this_property": ["Our DFT code, r²SCAN+U+rVV10 single point with electric field gradients (28 atoms, 36 k-points, spin-polarised): 4.6 min on 16 vCPUs (Intel Xeon).", "Our DFT code, r²SCAN+U+rVV10 single point (28 atoms, 36 k-points, spin-polarised): 6.7 min on 16 vCPUs (Intel Xeon).", "Together these used 3.0 vCPU-hours."]}}